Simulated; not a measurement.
{"film": "amorphous In–Ti oxide (In:Ti = 5:1)", "defect": "one H in an oxygen vacancy", "series": "Single H atoms in oxygen vacancies in amorphous In–Ti oxide (In:Ti = 5:1), from site to site", "method": "Plane-wave PAW DFT in our DFT code, at the one k-point (¼, ¼, ¼) and at the film's own fixed lattice. r²SCAN found the structures, with the middle of a smooth cutoff at 330 eV in the searches and then at 540 eV. HSE06, DD-PBE0 and HISS are single points at those structures, at 510 eV. DD-PBE0 has 1/ε∞ = 0.24 of exact exchange, by the film's calculated ε∞, and HISS is a double range-separated hybrid. An even number of electrons was relaxed without spin, and then tested for a lower magnetic state in r²SCAN, but in the hybrids' single points only at saddles with a narrow gap, and where Ti has about a fifth or more of r²SCAN's highest filled level. \"HSE06, relaxed\" is no single point, but has each structure converged again in HSE06. At each charge DFT relaxed starting structures about the site, and for a full shell that stayed there a learned potential proposed more. The lowest form at the site was taken, which needn't be the lowest in the cell. Where hops were searched, it then settled, step by step, into any lower minimum that it reaches with its electrons kept, either over less than 0.2 eV or, if that minimum is no hop away, by a way no higher than its lowest hop. Values are for the settled form unless they say otherwise. No search was made for single electrons on one or two Ti ions, which r²SCAN may not hold. Only forms with the H on metal were searched, and a hydroxyl beside trapped electrons may lie lower, as one did by 1.1 eV in r²SCAN in a cell of amorphous SnO₂. Further electrons count as the defect's if a metal within 4.2 Å of the H has a good share of them, so their trap may be a new bond beside it. Some starts at −1 moved metals, an O or the H by 1 to 3 Å to make room for one, and how fast such a form arises is unknown. The learned potential followed up only the first round of those starts, and only where that gave a new or lower form. A formation energy has the Fermi level at the conduction edge, counts O from ½O₂ and H from ½H₂ at rest, and has Kumagai and Oba's correction for a charge's images. A level (q/q′) is the Fermi level at which those charges tie. Levels are counted from the same method's conduction edge in the perfect cell, with its atoms at rest, so a negative one is in the gap and a positive one in the band. That edge is at Γ, from a 2×2×2 mesh. Electrons that spread over more than a quarter of the atoms are the band's, and give no value. Atoms' shares and charges, lengths and harmonic wavenumbers are r²SCAN's. A free energy adds the ideal gas and three modes for each atom that comes or goes, and no other change in the film's vibrations or edges. To see whether the glass itself had relaxed, each full shell's form was undone, with any missing O put back in the best of up to 25 holes. A form one hop away wasn't, and may include such a gain. It's the end of one of the lowest few hops, and others may end lower. A metal counts as bonded to O and to H within 2.65 and 2.45 Å for In and 2.55 and 2.3 Å for Ti. A bond to O is broken or made if it passes that by 0.15 Å on both sides. Coordinates are in Å from the O, the vacant site, the H or the middle of two H.", "film's_making": "The film is modelled by 6 cubic and periodic cells of 155 atoms, with no surface and no hydrogen of their own. They're fully oxidised (In at +3, Ti at +4), so no cation dopes them, and they have no carriers. A learned potential cooled each from a melt, at 30 K/ps from 1,900 to 700 K, at no pressure. Its cations began mixed at random, and cells so small can't show whether they would separate. 1 more of this film's cells was dropped for beginning to crystallise. r²SCAN relaxed the cells to zero pressure, though a cube keeps a shear stress, mostly of 1 to 2 GPa, and aged them: it put a vacancy (neutral, and +2) or a proton at each O, or a hydride beside each metal atom, relaxed, undid that and relaxed again, and kept forms that were over 0.04 eV lower with no O–O or metal–metal bond. A wider search can still find lower ones. A sputtered or ALD film isn't made so, and its structure may differ.", "known_errors": "A random sample of defects was repeated, across some tens of amorphous oxides of In or Sn with various other cations. At the same structures, 34 r²SCAN levels differed in VASP by 0.03 eV, and 70 formation energies by 0.05 (root mean squares; 2 and 4% of the gap). From each method's conduction edge, 136 levels lay on average 0.53 eV higher in r²SCAN than in the RPA with G₀W₀'s edge, and 0.38 higher in HSE06 (20 and 14% of G₀W₀'s gap). DD-PBE0's and HISS's differed from the RPA's by 2 and 4% of it (root mean squares), though their gaps are 19 and 23% wider. None of those was a one-electron level, or that of a hydroxyl's own search. The following tests are of the same methods in amorphous In–Ga–Zn oxides, and not in this film. At 34 sites r²SCAN's search was repeated with twice the effort and another seed. Of their 60 forms, 49 kept their energy within 0.05 eV. Seven came out lower, by up to 0.4 eV (about 30% of r²SCAN's gap), and four higher, by up to 0.75. Forms in five compositions were relaxed again in cells eight times as large, in r²SCAN at the lower cutoff and with no new search. Some bare vacancies then gave their electrons to the band, and fell by 0.4 to 1.5 eV (30% of r²SCAN's gap or more), so the small cell can hold forms that a film wouldn't. They were all three neutral ones whose filled level lay within 0.3 eV of the conduction edge, three of 13 from there to 0.7, and seven of nine at +1 within 0.6, but none of 13 deeper forms. With electrons kept at the defect, 39 levels moved by 0.05 eV (root mean square; 4% of that gap), and 81 formation energies by 0.06, but 20 others, in which more than five atoms move over 0.5 Å, by 0.18 (15%). Those tests were made before starts that rearrange the film were added at −1. With about twice the starts, that form's energy then stayed within 0.05 eV at 11 of 16 sites, fell at two, by up to 0.7 eV (about half of r²SCAN's gap), and rose at three, by up to 0.5. In cells eight times as large, 20 forms with two electrons trapped beside one H were relaxed again too. Five of the nine whose filled level lay over r²SCAN's conduction edge or within 0.3 eV of it gave them to the band, but none of 11 deeper ones. With their electrons kept, their levels moved by 0.05 eV (root mean square; 3% of r²SCAN's gap).", "lab_check": "Nothing that this method gives for defects in this film has been checked against measurements. Against six measured amorphous oxides with Sn or Mg, HSE06's gaps were on average 31% too narrow, and HISS's and DD-PBE0's 12 and 15% off (root mean squares). What follows is of the same method in oxides of In, Ga and Zn alone. We found no measured thermodynamic level or formation energy of this defect in an amorphous film, so those and their trends with composition are unchecked. In crystalline ZnO, r²SCAN makes H on an O site a shallow donor, as is observed. Five of hydrogen's harmonic wavenumbers in crystalline ZnO and In₂O₃ were 5.3% from measured ones in r²SCAN (root mean square, with the stretches' anharmonicity taken out), which just misses our bar of 5%. This defect's two were 8% low and 5% high. HSE06's gap of amorphous InGaZnO₄ is 21% under measured ones, and DD-PBE0's and HISS's are 8 to 9% over.", "cell": {"atoms": "In50 Ti10 O95", "side_Å": 12.64, "film's_density_g/cm³": 6.37}, "site": "cell 1, site 99 (In3), an O that was chosen at random, apart from its cell's others", "that_O_in_the_perfect_film": {"its_metals_(and_how_many_O_each_has)": "In at 2.01 Å (6 O), In at 2.07 Å (6 O), In at 2.07 Å (6 O)", "Bader_charge_e": -1.25, "electron's_potential_energy_over_the_mean_at_O_eV": 0.38, "atoms_within_3.5_Å_xyz": "O 0.00 0.00 0.00; In -1.06 0.05 -1.70; In -0.86 0.48 1.82; In 1.90 0.83 0.10; O 1.02 1.23 -2.08; O 0.94 1.62 1.97; O -1.60 -2.05 -1.10; O 0.09 -1.18 2.74; O 2.74 -0.75 1.14; O -2.66 -0.54 1.50; O 1.21 -2.88 0.19; O -1.62 2.59 0.86; O 0.62 -1.27 -3.00; Ti 0.48 -2.78 1.86; O -3.06 0.94 -1.24"}, "cell's_gap_eV": {"r²SCAN": 1.68, "HSE06": 2.63, "DD-PBE0": 3.25, "HISS": 3.52, "HSE06, relaxed": 2.71}, "calculated_static_permittivity_in_the_correction": 18.1, "charges": [{"charge": "+1", "starting_structures": "28", "hydrogen_is": "H on metal", "hydrogen": [{"nearest_O_Å": 2.447, "its_metals": "In at 1.86 Å (5 O), In at 1.93 Å (5 O), In at 2.43 Å (5 O)", "Bader_charge_e": -0.46}], "from_the_chosen_site_Å": 0.26, "film's_change": {"furthest_move": "O by 0.31 Å"}, "atoms_within_3.5_Å_xyz": "H 0.00 0.00 0.00; In -0.81 -0.05 -1.67; In -0.64 0.45 1.77; In 2.28 0.84 0.06; O 1.21 1.05 -1.85; O 1.18 1.54 1.79; O -1.32 -2.09 -1.11; O -2.40 -0.60 1.44; O 0.31 -1.21 2.64; O -1.37 2.51 0.80; O -2.78 0.90 -1.27; O 2.89 -0.81 1.07; O 1.38 -2.87 0.14; O 0.88 -1.33 -3.02; Ti 0.71 -2.85 1.82", "H's_wavenumbers_cm⁻¹": [1547, 895, 650], "formation_energy_eV": {"r²SCAN": 2.79, "HSE06": 2.77, "DD-PBE0": 3.05, "HISS": 3.4, "HSE06, relaxed": 2.79}, "of_which_the_images'_correction_in_r²SCAN_eV": 0.08, "to_add_for_a_free_energy_eV": {"note": "Those two gases can't be in equilibrium together. In H₂, water sets a far lower potential for O, which wasn't calculated."}}, {"charge": "0", "starting_structures": "10, of which 8 gave electrons to the conduction band", "hydrogen_is": "H on metal", "hydrogen": [{"nearest_O_Å": 2.649, "its_metals": "In at 1.86 Å (5 O), In at 1.93 Å (5 O)", "Bader_charge_e": -0.45}], "trapped_electrons": {"of_the_highest_filled_level": "In with 4 O has 34% (and gains 0.57 e), In with 5 O has 5% (and gains 0.07 e)", "closest_of_those_metals": "In–In at 3.45 Å, against 3.72 in the perfect film"}, "from_the_chosen_site_Å": 0.46, "film's_change": {"furthest_move": "O by 3.05 Å", "move_over_0.5_Å": "6 O and 1 In", "bonds_broken": "5 In–O", "bonds_made": "3 In–O and 3 Ti–O"}, "trapped_electrons'_Kohn–Sham_level_eV": {"r²SCAN": -0.72, "HSE06": -1.23, "DD-PBE0": -1.83, "HISS": -1.79}, "formation_energy_eV": {"r²SCAN": 4.19, "HSE06": 4.11, "DD-PBE0": 4.1, "HISS": 4.52}}, {"charge": "−1", "starting_structures": "88, of which 48 gave electrons to the conduction band, 5 trapped their charge elsewhere in the film and 9 went to another place or bonding", "hydrogen_is": "H on metal", "hydrogen": [{"nearest_O_Å": 2.661, "its_metals": "In at 1.85 Å (5 O), In at 1.93 Å (5 O)", "Bader_charge_e": -0.45}], "trapped_electrons": {"of_the_highest_filled_level": "In with 4 O has 30% (and gains 0.93 e), In with 5 O has 8% (and gains 0.19 e)", "closest_of_those_metals": "In–In at 3.06 Å, against 3.72 in the perfect film"}, "from_the_chosen_site_Å": 0.48, "film's_change": {"furthest_move": "O by 3.19 Å", "move_over_0.5_Å": "6 O and 1 In", "bonds_broken": "5 In–O", "bonds_made": "3 In–O and 3 Ti–O"}, "atoms_within_3.5_Å_xyz": "H 0.00 0.00 0.00; In -0.88 -0.17 -1.61; In -0.52 0.23 1.84; O 2.00 0.85 -1.53; O -1.18 -2.27 -0.88; O 1.33 1.27 2.03; O -1.25 2.26 1.05; O -2.32 -0.78 1.61; O -0.84 2.08 -1.96; In 2.87 0.39 0.74; O 0.47 -1.38 2.79; O -2.88 0.60 -1.14; O 0.79 -1.26 -2.85; O 1.54 -2.91 0.35; Ti -2.02 2.76 -0.63", "H's_wavenumbers_cm⁻¹": [1530, 884, 655], "trapped_electrons'_Kohn–Sham_level_eV": {"r²SCAN": -0.66, "HSE06": -1.18, "DD-PBE0": -1.79, "HISS": -1.67}, "formation_energy_eV": {"r²SCAN": 3.91, "HSE06": 3.6, "DD-PBE0": 3.3, "HISS": 3.69}, "of_which_the_images'_correction_in_r²SCAN_eV": 0.07, "to_add_for_a_free_energy_eV": {"note": "Those two gases can't be in equilibrium together. In H₂, water sets a far lower potential for O, which wasn't calculated."}}], "level_(+1/−1)_from_the_conduction_edge_eV": {"r²SCAN": 0.56, "HSE06": 0.42, "DD-PBE0": 0.12, "HISS": 0.14}, "stable_charge_at_the_conduction_edge,_before_any_hop": {"r²SCAN": "+1", "HSE06": "+1", "DD-PBE0": "+1", "HISS": "+1"}, "those_methods_agree_on_it": true, "formation_energy_of_this_site's_vacancy_with_no_H,_before_any_settling_elsewhere,_by_charge_eV": {"+2": {"r²SCAN": 2.97, "HSE06": 3.06, "DD-PBE0": 3.64, "HISS": 4.21, "HSE06, relaxed": 3.07}, "0": {"r²SCAN": 3.1, "HSE06": 2.89, "DD-PBE0": 2.89, "HISS": 3.38, "HSE06, relaxed": 2.89}}, "energy_of_filling_it_from_H₂,_for_each_H,_with_electrons_at_the_conduction_edge_eV": {"from charge 0 to +1": {"r²SCAN": -0.31, "HSE06": -0.12, "DD-PBE0": 0.17, "HISS": 0.02, "HSE06, relaxed": -0.1}, "from charge +2 to +1": {"r²SCAN": -0.18, "HSE06": -0.3, "DD-PBE0": -0.59, "HISS": -0.81, "HSE06, relaxed": -0.28}}, "notes": ["At charge 0, relaxing in HSE06 led to another structure, with a move of 0.6 Å, so that has no value.", "At charge −1, relaxing in HSE06 led to another structure, with a move of 0.5 Å, so that has no value.", "At charge −1, a start whose charge was trapped further off, and so doesn't count as this defect's, lay 0.2 eV lower in the search.", "At charge −1, the film doesn't go back once the defect is undone, but in r²SCAN stays 0.10 eV over where it began."], "note_on_the_runs": "A run of rough relaxations has up to four, with the time of all and the steps of the longest.", "run_times": ["rough r²SCAN relaxations of a search, in our DFT code, 52 runs (155 atoms): 56 to 2,290 s each on 4 vCPUs (AMD EPYC, AMD EPYC 9755, Intel Xeon).", "relaxations with a learned potential, and not DFT, 2 runs (155 atoms): 5 to 6 s each on one shared H100.", "r²SCAN relaxation and single point, in our DFT code, 6 runs (155 atoms): 218 to 559 s each on 8 vCPUs (AMD EPYC, AMD EPYC 9755, Intel Xeon).", "single points in HSE06, DD-PBE0, HISS, with the search for lower states, in our DFT code, 5 runs (155 atoms): 39 to 111 s each on one H100.", "HSE06 relaxation and single point, in our DFT code, 5 runs (155 atoms): 21 to 51 s each on one H100.", "r²SCAN force constants by finite differences, in our DFT code, 3 runs (155 atoms): 222 to 573 s each on 8 vCPUs (AMD EPYC 9755, Intel Xeon).", "the molecule O₂ in each method, in our DFT code (2 atoms): 331 s on 8 vCPUs (AMD EPYC 9755).", "the molecule H₂ in each method, in our DFT code (2 atoms): 312 s on 8 vCPUs (Intel Xeon).", "single points in r²SCAN, HSE06, DD-PBE0, HISS, with the search for lower states, in our DFT code (155 atoms): 115 s on one H100.", "single points in HSE06, with the search for lower states, in our DFT code (155 atoms): 37 s on one H100."]}